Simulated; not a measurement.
{"material": "amorphous SiO₂/largely crystalline HfO₂ with an oxide layer of 50% Nb and 50% Ta", "family": "dipole layers between amorphous silica and largely crystalline hafnia", "design": {"dopant": "Nb", "codopant": "Ta", "share": 50}, "added_cations_1e14_per_cm2": {"Nb": 3.63, "Ta": 3.63}, "method": "Learned potentials made this structure. NEP89 quenched the two films, and PET-MAD relaxed them, and then, with every mass set to 25 u, melted the middle of the stack at 5000 K, held it at 3200 K for 4.5 ps, cooled it to 1400 K in 9 ps and then to 100 K, and relaxed it. r²SCAN at 500 eV (PAW, Γ point, dipole correction) then relaxed it for up to 12 steps, towards 0.12 eV/Å. Atoms tagged 0 stayed where the potentials put them, and those tagged 2 moved as one body. The undoped stacks' and crystalline oxides' values were calculated beforehand in the DFT code, with the same PAW files. A threshold shift is the vacuum step of a blank, which is the same stack with a layer of HfO₂, less this stack's.", "check_against_measurements": "This method missed its check: for six elements, differences between mean shifts were 0.32 V off, where 0.25 was allowed and predicting no change gives 0.44. That supports a large change's direction, and not its size. The other quantities are unchecked. No measured shift was compared for Nb.", "limits": "There is no silicon channel, gate metal or fixed charge, and the layer was put at the interface by hand. The potentials have no explicit long-range electrostatics. PET-MAD's energies favour large dipoles more than r²SCAN's do, so it probably exaggerates differences between layers. The slab's free faces can set its gap. The melt's height is fixed by an assumed volume for each oxide, which the added thickness mostly repeats.", "note": "This is one small glass. Its step scatters from glass to glass by 0.6 to 1.2 V, depending on the layer, so only the mean of many is a prediction. A state's shares are as the DFT code divides it among the atoms, and another division would give other shares.", "zero_of_the_shifts": "The blank only adds HfO₂ to HfO₂, which should shift nothing, yet its vacuum step lies 0.26 ± 0.05 V from that of the stack with no layer, for an unknown cause. So the zero of these shifts is unsure by about that much, and those from the blank were mostly more negative than the measured ones. This layer's mean shift is negative from the blank and positive from the stack with no layer, so the calculation doesn't show which way it moves a threshold.", "threshold_shift_of_all_cells_V": {"mean": -0.201, "standard_error": 0.067, "cells": 128, "mean_from_the_stack_with_no_layer": 0.063}, "r2SCAN": {"vacuum_step_hafnia_less_silica_eV": -2.302, "slab_gap_eV": 3.419, "highest_filled_state_shares": {"O": 0.97, "Si": 0.03, "Hf": 0.0, "Ta": 0.0, "Nb": 0.0}, "lowest_empty_state_shares": {"O": 0.32, "Si": 0.0, "Hf": 0.04, "Ta": 0.07, "Nb": 0.58}, "threshold_shift_V": 0.676, "largest_force_left_eV_per_angstrom": 0.102, "dopants": {"Nb": {"effective_coordination_number": 4.48, "oxygen_bond_angstrom": 1.903, "share_of_its_oxygens_on_Si": 0.33, "share_of_its_oxygens_on_Hf": 0.33}, "Ta": {"effective_coordination_number": 4.77, "oxygen_bond_angstrom": 1.917, "share_of_its_oxygens_on_Si": 0.25, "share_of_its_oxygens_on_Hf": 0.19}}, "Si_O_Si_bridges": 41, "oxygens_on_one_Si": 14, "O_O_bonds": 0}, "structure_from_the_learned_potentials": {"cell_angstrom": [10.5, 10.5, 30.0], "elements": "O Si O O O O O O O O O O O Si Si Si O O Si Si O O O O Si Si O Si Si O Si O Si O O O O Si O Si Si O O O Si O O O O O Si O O O O O O O Si O Si O Si O O Si Si Si Si O O O O Hf O O O Hf O O O Hf O O Hf O O Hf Hf O O Hf O O O O Hf O O O O Hf Hf O Hf O Hf Hf O Hf O O O Hf O O Hf O O Hf O O O Hf Hf O Hf O O O O Hf Hf O O Hf O O O O O Hf O O Ta O O Nb Nb O Ta O O O O O O O O O Nb O O O Nb O Ta O O O Ta O", "tags": "1001100011101111001100100000111001101100011111010110100111100001110011001211212221112211222111111221212222212112122211212211211122122112211122211111111111111111111111111111", "positions_angstrom": [[7.191, 9.049, 11.592], [8.002, 7.991, 6.154], [7.133, 3.147, 7.525], [7.912, 6.529, 9.586], [1.495, 6.501, 10.785], [8.863, 3.274, 5.617], [6.727, 7.056, 5.767], [1.797, 2.548, 8.604], [9.57, 8.776, 12.758], [6.816, 3.068, 18.026], [0.83, 3.214, 15.058], [3.029, 1.208, 6.69], [8.175, 0.562, 17.789], [5.999, 10.063, 11.986], [10.139, 1.363, 12.027], [1.19, 2.589, 16.495], [7.755, 9.486, 5.492], [6.931, 1.698, 5.268], [4.544, 4.445, 11.153], [2.343, 7.798, 11.231], [6.109, 5.636, 7.9], [7.339, 0.576, 7.628], [0.558, 4.398, 9.638], [2.779, 5.827, 8.506], [5.842, 5.8, 6.313], [6.678, 1.872, 8.395], [9.803, 2.257, 8.073], [6.895, 0.259, 6.07], [4.538, 8.932, 9.573], [10.481, 1.841, 17.312], [0.593, 9.334, 12.938], [10.271, 7.116, 8.285], [10.006, 3.238, 6.754], [1.29, 8.621, 14.193], [5.121, 2.977, 10.865], [5.298, 10.439, 6.072], [5.511, 5.56, 10.477], [6.58, 2.443, 11.296], [10.113, 4.796, 7.2], [2.876, 5.554, 6.906], [8.895, 7.682, 8.943], [7.25, 2.021, 9.879], [7.35, 3.579, 12.136], [3.299, 7.672, 12.534], [8.763, 9.322, 11.463], [9.526, 2.445, 13.018], [8.03, 8.326, 7.739], [3.036, 4.425, 10.636], [1.516, 6.285, 6.321], [1.337, 9.007, 11.54], [8.517, 9.656, 16.976], [4.183, 9.732, 8.238], [4.913, 9.936, 10.801], [0.881, 2.665, 6.105], [4.234, 6.1, 6.182], [9.305, 8.719, 10.077], [2.211, 1.31, 16.519], [3.216, 8.139, 9.944], [1.929, 5.279, 9.829], [3.01, 3.944, 6.712], [10.464, 6.344, 6.861], [6.355, 4.455, 5.498], [4.367, 0.51, 7.275], [0.617, 0.462, 12.966], [0.278, 2.023, 10.698], [6.306, 6.381, 9.329], [2.219, 2.569, 7.024], [7.271, 3.165, 5.912], [0.376, 2.795, 9.304], [5.713, 7.882, 9.273], [9.401, 7.14, 5.855], [5.075, 1.674, 8.178], [7.148, 1.811, 20.997], [9.151, 10.073, 24.304], [7.818, 9.838, 20.555], [4.103, 2.93, 18.135], [5.65, 8.61, 22.911], [8.86, 4.68, 19.789], [2.15, 0.833, 22.724], [2.151, 3.358, 22.912], [7.401, 0.867, 24.68], [5.881, 6.155, 20.602], [10.23, 10.069, 19.527], [1.854, 5.847, 13.662], [7.4, 7.491, 23.2], [3.899, 6.118, 24.672], [4.995, 5.553, 16.913], [3.9, 1.01, 17.735], [2.151, 10.075, 24.305], [3.902, 8.926, 24.732], [9.149, 0.827, 22.721], [5.917, 0.033, 20.826], [5.462, 7.606, 19.143], [5.469, 8.498, 16.862], [3.322, 4.193, 15.451], [0.341, 1.944, 21.153], [0.937, 10.5, 17.874], [3.901, 0.867, 24.675], [2.151, 8.608, 22.913], [4.162, 9.651, 20.682], [5.651, 6.084, 22.719], [1.612, 5.957, 20.638], [3.9, 2.242, 23.205], [9.15, 3.353, 22.916], [5.651, 4.827, 24.301], [7.398, 3.677, 24.73], [3.899, 7.494, 23.202], [2.192, 2.431, 20.557], [7.4, 8.925, 24.727], [3.299, 4.835, 17.927], [4.133, 2.293, 21.07], [0.402, 3.674, 24.73], [7.045, 4.407, 20.698], [5.652, 10.076, 24.304], [9.152, 8.604, 22.912], [0.398, 6.115, 24.68], [9.102, 1.041, 20.553], [2.476, 6.609, 18.874], [9.154, 6.077, 22.72], [3.623, 8.275, 19.412], [2.145, 6.082, 22.722], [3.901, 3.677, 24.73], [2.776, 9.564, 18.033], [9.146, 8.243, 20.101], [0.4, 7.488, 23.206], [3.836, 6.999, 21.083], [5.686, 3.032, 19.708], [7.324, 5.955, 18.701], [0.401, 8.924, 24.732], [7.4, 6.118, 24.672], [3.706, 9.134, 15.184], [2.15, 4.826, 24.304], [7.399, 2.24, 23.206], [7.569, 7.294, 21.043], [4.813, 4.865, 19.504], [0.401, 2.239, 23.204], [5.65, 3.36, 22.91], [5.446, 0.921, 19.107], [9.056, 2.691, 19.398], [9.138, 4.457, 17.616], [5.653, 0.834, 22.723], [9.151, 4.825, 24.304], [0.398, 0.865, 24.676], [8.323, 8.357, 18.012], [1.368, 5.094, 15.202], [9.797, 6.567, 19.03], [5.583, 9.64, 13.481], [5.556, 9.706, 15.355], [9.143, 6.303, 17.212], [8.384, 2.574, 15.578], [2.92, 7.61, 14.433], [9.415, 4.975, 14.096], [2.36, 4.224, 19.813], [0.031, 4.792, 20.792], [0.027, 6.282, 16.061], [4.514, 4.607, 12.775], [6.408, 1.111, 12.194], [8.985, 0.414, 11.421], [2.174, 1.23, 19.081], [0.41, 7.625, 21.042], [8.415, 2.43, 17.388], [4.785, 6.753, 14.518], [6.555, 4.226, 14.714], [7.612, 6.632, 16.128], [8.32, 3.641, 13.856], [5.127, 0.807, 16.136], [6.21, 6.853, 17.402], [2.512, 6.508, 16.042], [1.56, 3.996, 17.272], [7.517, 9.63, 15.71], [4.847, 4.917, 14.572], [10.113, 9.607, 16.685]]}, "structure_after_r2SCAN": {"cell_angstrom": [10.5, 10.5, 30.0], "elements": "O Si O O O O O O O O O O O Si Si Si O O Si Si O O O O Si Si O Si Si O Si O Si O O O O Si O Si Si O O O Si O O O O O Si O O O O O O O Si O Si O Si O O Si Si Si Si O O O O Hf O O O Hf O O O Hf O O Hf O O Hf Hf O O Hf O O O O Hf O O O O Hf Hf O Hf O Hf Hf O Hf O O O Hf O O Hf O O Hf O O O Hf Hf O Hf O O O O Hf Hf O O Hf O O O O O Hf O O Ta O O Nb Nb O Ta O O O O O O O O O Nb O O O Nb O Ta O O O Ta O", "tags": "1001100011101111001100100000111001101100011111010110100111100001110011001211212221112211222111111221212222212112122211212211211122122112211122211111111111111111111111111111", "positions_angstrom": [[7.162, 9.058, 11.7], [8.002, 7.991, 6.154], [7.133, 3.147, 7.525], [7.912, 6.526, 9.583], [1.432, 6.536, 10.755], [8.863, 3.274, 5.617], [6.727, 7.056, 5.767], [1.797, 2.548, 8.604], [9.551, 8.822, 12.778], [6.606, 2.934, 18.204], [0.53, 3.182, 15.228], [3.029, 1.208, 6.69], [8.0, 0.443, 17.94], [5.946, 10.051, 12.062], [10.068, 1.412, 12.029], [0.987, 2.504, 16.612], [7.755, 9.486, 5.492], [6.931, 1.698, 5.268], [4.508, 4.456, 11.119], [2.294, 7.8, 11.259], [6.109, 5.636, 7.9], [7.339, 0.576, 7.628], [0.542, 4.412, 9.62], [2.779, 5.827, 8.506], [5.842, 5.8, 6.313], [6.678, 1.872, 8.395], [9.803, 2.257, 8.073], [6.895, 0.259, 6.07], [4.529, 8.942, 9.589], [10.289, 1.783, 17.475], [0.559, 9.404, 12.958], [10.271, 7.116, 8.285], [10.006, 3.238, 6.754], [1.233, 8.719, 14.244], [5.005, 2.942, 10.907], [5.298, 10.439, 6.072], [5.517, 5.517, 10.434], [6.476, 2.423, 11.317], [10.113, 4.796, 7.2], [2.876, 5.554, 6.906], [8.895, 7.682, 8.943], [7.179, 2.035, 9.906], [7.199, 3.571, 12.183], [3.182, 7.576, 12.611], [8.724, 9.338, 11.484], [9.415, 2.465, 13.037], [8.03, 8.326, 7.739], [2.989, 4.469, 10.644], [1.516, 6.285, 6.321], [1.335, 9.04, 11.589], [8.342, 9.545, 17.114], [4.183, 9.732, 8.238], [4.908, 9.931, 10.833], [0.881, 2.665, 6.105], [4.234, 6.1, 6.182], [9.257, 8.715, 10.102], [2.008, 1.219, 16.651], [3.213, 8.159, 10.011], [1.894, 5.309, 9.812], [3.01, 3.944, 6.712], [10.464, 6.344, 6.861], [6.355, 4.455, 5.498], [4.367, 0.51, 7.275], [0.566, 0.527, 12.964], [0.239, 2.078, 10.717], [6.309, 6.384, 9.319], [2.219, 2.569, 7.024], [7.271, 3.165, 5.912], [0.368, 2.806, 9.298], [5.698, 7.88, 9.302], [9.401, 7.14, 5.855], [5.075, 1.674, 8.178], [6.897, 1.687, 21.189], [8.894, 9.937, 24.495], [7.573, 9.717, 20.712], [3.9, 2.794, 18.332], [5.394, 8.474, 23.102], [8.624, 4.539, 19.96], [1.894, 0.696, 22.915], [1.895, 3.222, 23.104], [7.144, 0.73, 24.871], [5.661, 6.038, 20.769], [10.009, 9.942, 19.69], [1.463, 5.955, 13.735], [7.143, 7.355, 23.392], [3.642, 5.981, 24.863], [4.68, 5.347, 17.054], [3.708, 0.89, 17.868], [1.894, 9.939, 24.496], [3.645, 8.789, 24.923], [8.892, 0.691, 22.912], [5.682, -0.09, 21.013], [5.142, 7.41, 19.227], [5.35, 8.343, 16.939], [3.062, 4.084, 15.138], [0.097, 1.791, 21.346], [0.728, 10.418, 18.027], [3.644, 0.731, 24.867], [1.894, 8.472, 23.104], [3.956, 9.492, 20.868], [5.395, 5.948, 22.91], [1.343, 5.822, 20.844], [3.644, 2.106, 23.396], [8.894, 3.217, 23.107], [5.394, 4.69, 24.492], [7.141, 3.541, 24.922], [3.642, 7.357, 23.393], [1.953, 2.256, 20.757], [7.143, 8.789, 24.918], [3.097, 4.708, 18.26], [3.896, 2.135, 21.264], [0.145, 3.538, 24.922], [6.82, 4.292, 20.878], [5.395, 9.94, 24.495], [8.896, 8.468, 23.104], [0.141, 5.979, 24.872], [8.868, 0.914, 20.715], [2.205, 6.474, 19.076], [8.897, 5.94, 22.911], [3.362, 8.142, 19.603], [1.888, 5.945, 22.913], [3.644, 3.54, 24.921], [2.57, 9.468, 18.209], [8.906, 8.126, 20.23], [0.143, 7.352, 23.397], [3.582, 6.876, 21.27], [5.485, 2.878, 19.886], [7.045, 5.834, 18.852], [0.144, 8.788, 24.923], [7.143, 5.982, 24.863], [3.574, 9.056, 15.307], [1.894, 4.689, 24.495], [7.143, 2.104, 23.397], [7.314, 7.19, 21.21], [4.578, 4.704, 19.757], [0.144, 2.103, 23.396], [5.394, 3.223, 23.101], [5.207, 0.778, 19.29], [8.821, 2.55, 19.585], [8.926, 4.309, 17.803], [5.396, 0.697, 22.914], [8.894, 4.688, 24.495], [0.142, 0.728, 24.867], [8.173, 8.24, 18.144], [1.267, 5.025, 15.249], [9.535, 6.411, 19.208], [5.466, 9.651, 13.559], [5.406, 9.604, 15.448], [8.931, 6.154, 17.357], [8.168, 2.459, 15.704], [2.748, 7.564, 14.49], [9.013, 4.96, 14.205], [2.114, 4.079, 20.059], [-0.223, 4.647, 20.987], [-0.153, 6.08, 16.264], [4.491, 4.737, 12.72], [6.354, 1.103, 12.244], [8.945, 0.431, 11.407], [1.951, 1.136, 19.236], [0.144, 7.487, 21.228], [8.206, 2.321, 17.508], [4.624, 6.695, 14.677], [6.297, 4.022, 14.786], [7.39, 6.437, 16.288], [8.104, 3.529, 13.929], [4.978, 0.672, 16.314], [5.927, 6.652, 17.494], [2.334, 6.449, 16.08], [1.528, 3.87, 17.349], [7.362, 9.518, 15.834], [4.672, 4.85, 14.545], [9.94, 9.526, 16.818]]}, "run_times": ["melt and quench of 2 cells with the learned potential PET-MAD, 64 runs (172 atoms): 2,566 to 5,999 s each on 4 vCPUs (AMD EPYC, Intel Xeon).", "r²SCAN relaxation, 128 runs (172 atoms): 135 to 1,030 s each on 16 vCPUs (AMD EPYC, Intel Xeon).", "HSE06 single point, 4 runs (172 atoms): 442 to 1,088 s each on 16 vCPUs (AMD EPYC, Intel Xeon)."]}